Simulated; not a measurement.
{"formula": "SmCrGe3", "space_group": "P6_3/mmc", "property": "surface energy and work function", "of": {"face": "(1 0 -1 1)", "terminations": ["2 Ge, with Cr at 0.22 Å beneath it as cut", "Ge, with Sm at 0.23 Å beneath it as cut"]}, "method": {"name": "r²SCAN on a slab", "program": "our DFT code", "known_error": "In our r²SCAN tests on four faces of Fe and Ni, work functions were 0.25 to 1.0 eV too low, and Fe's mean surface energy matched measurement; other magnets' are untested."}, "notes": ["The slab was started in the crystal's magnetic order, and no other was tried at the face.", "The surface stress is rough: in our test on one face of a metal, it went from 0.8 to 1.9 N/m with the mesh and the thickness.", "The moments are sizes, for each element's outermost atoms, however deep those lie. Each is within a sphere whose radius is about 0.4 of its atom's shortest bond, so a change in that bond at the face changes the value by that alone.", "The cut breaks 20.8 Sm–Ge (3.07 to 3.26 Å), 6.2 Cr–Ge (2.53 Å), 4.2 Ge–Ge (2.52 Å) and 2.1 Cr–Cr (2.93 Å) bonds per nm², for the two new faces together.", "The slab's two sides differ, so its energy and stress are their means, and any pair of numbers is in the order of the terminations.", "The slab is bare and stoichiometric. A learned potential (PET-OMat) chose its cut and starting positions, from which r²SCAN relaxed it, with its middle held. A reconstruction may have been missed, and no other thickness was tried.", "The remaining notes are on the crystal's structure and ground state.", "Sm is calculated as trivalent, with its 4f electrons held in the core, so their moment and levels are left out. Its PAW file is pslibrary's, regenerated with an added f projector that was set by agreement with VASP.", "r²SCAN puts the magnetic metals Cr, Fe and Co too low in energy beside many of their compounds, so one that has been made can seem unstable, most of all where that element is among its competing phases.", "r²SCAN can give a metal moments that are too large, or that the real one lacks, and can choose the wrong order."], "caution": "Some of these results are doubtful; see the notes after them.", "values": {"mean_surface_energy_J_per_m2": 1.04, "work_function_eV": [4.72, 3.81], "mean_tensile_surface_stress_averaged_over_directions_N_per_m": 1.1, "outer_atoms_move_out_from_slab_middle_A": [{"Ge": 0.0}, {"Ge": 0.06}], "moment_within_spheres_of_topmost_atoms_μB": [{"Cr": 3.01}, {"Cr": 3.27}], "their_moment_within_spheres_in_the_crystal_μB": [{"Cr": 2.65}, {"Cr": 2.65}]}, "structure": {"cell": {"a": 6.114, "c": 5.832}, "sites": [["Sm", "2c", "1/3", "2/3", 0.25], ["Cr", "2a", 0, 0, 0], ["Ge", "6h", 0.8045, 0.609, 0.25]], "relaxed_in": "r²SCAN", "starting_structure": "a calculated one from the Materials Project", "slab": {"atoms": 60, "thickness_A": 11.8, "surface_cell": {"a": 6.11, "b": 15.75, "gamma": 90.0}}}, "ground_state": {"method": "r²SCAN", "program": "our DFT code", "energy_above_hull_meV_per_atom": 60, "magnetic_order_without_4f_moments": "antiferromagnetic"}, "notes_on_the_results": {"notes": ["Those differ slightly, which adds to the error of any difference between the runs, and can by itself fail a check.", "Another cut of this face gives 1.02 J/m²."]}, "run_times": {"this_property": ["The learned potential PET-OMat, first guess at the structure, which DFT may not use (20 atoms): 6 s on 4 vCPUs (AMD EPYC).", "The learned potential PET-OMat, screening and relaxations of candidate slabs, 4 runs: from 24 s (at most 96 atoms, 1 face) to 2.3 min (at most 96 atoms, 6 faces) on 16 vCPUs, summing to 4.5 min.", "Our DFT code, r²SCAN relaxation in a fixed cell, 4 runs (spin-polarised, cell with vacuum): from 42 s (20 atoms, 36 k-points, 5 steps) to 11 min (60 atoms, 18 k-points, 9 steps) on 16 vCPUs (Intel Xeon), summing to 25 min.", "Our DFT code, r²SCAN single point, 9 runs (spin-polarised): from 49 s (20 atoms, 81 k-points, cell with vacuum) to 11 min (60 atoms, 36 k-points, cell with vacuum) on 16 vCPUs (Intel Xeon), summing to 50 min.", "Our DFT code, r²SCAN relaxation in a fixed cell (40 atoms, 24 k-points, spin-polarised, cell with vacuum, 7 steps): 24 min on 16 vCPUs (AMD EPYC).", "Together these used 28 vCPU-hours.", "These runs were for 5 cuts of its faces together."]}}